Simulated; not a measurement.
{"series": "Pairs of H in oxygen vacancies in amorphous Ga–Zn oxide (Ga:Zn = 1:5)", "what_changes": "the site, named by the metals about the O that was taken out", "about": "These values are gathered from the members' own records, and the series may have further members that aren't given here. A pair of members is compared in the methods that have both. The methods disagree on it if two put it in opposite orders, each by more than any stated margin, and it's otherwise too close to tell if one is within that margin. Signs are counted likewise. A percentage is null where the mean size is within the margin. Agreement between methods doesn't show that they're right.", "quantities": [{"quantity": "the level (+2/0) from the conduction edge, in eV", "methods_and_checks": ["Plane-wave PAW DFT, in periodic amorphous cells of about 72 metal atoms that a learned potential quenched and r²SCAN relaxed. r²SCAN found the structures, and the hybrids are single points there. DD-PBE0 has 1/ε∞ of exact exchange, and HISS is a double range-separated hybrid. \"HSE06, relaxed\" is no single point, but has each structure converged again in HSE06. At each charge DFT relaxed starting structures about the site, and for a full shell that stayed there a learned potential proposed more. The lowest form at the site was taken, which needn't be the lowest in the cell. Where hops were searched, it then settled, step by step, into any lower minimum that it reaches with its electrons kept, either over less than 0.2 eV or, if that minimum is no hop away, by a way no higher than its lowest hop. Values are for the settled form unless they say otherwise. At charge 0 only forms with both H on metals were searched, and others may lie lower. At +2, which was searched less widely, the pair is H₂, or one H on metal with a hydroxyl near it. A formation energy has the Fermi level at the conduction edge, counts O from ½O₂ and H from ½H₂ at rest, and has Kumagai and Oba's correction for a charge's images. A level (q/q′) is the Fermi level at which those charges tie. Levels are counted from the same method's conduction edge in the perfect cell, with its atoms at rest, so a negative one is in the gap and a positive one in the band. A site that has no such form, as one that traps nothing, has no value. From each method's conduction edge, 29 levels lay on average 0.57 eV higher in r²SCAN than in the RPA with G₀W₀'s edge, and 0.40 higher in HSE06 (19 and 14% of G₀W₀'s gap). DD-PBE0's and HISS's differed from the RPA's by 2 and 5% of it (root mean squares), though their gaps are 17% wider. In a larger sample r²SCAN's offset from the RPA was about 60% greater in Ga₂O₃ than in In-rich films, and HSE06's 35% (from seven and eight levels), so both probably understate a fall in levels with Ga. Shallow forms may ionise in a larger cell, and are commonest in films with little Ga. We found no measured thermodynamic level or formation energy of this defect in an amorphous film, so those and their trends with composition are unchecked. HSE06's gap of amorphous InGaZnO₄ is 21% under measured ones, and DD-PBE0's and HISS's are 8 to 9% over."], "members": [{"member": "cell 1, site 86 (Ga2Zn)", "r²SCAN": 0.0, "HSE06": -0.23, "DD-PBE0": -0.69, "HISS": -0.6, "HSE06, relaxed": -0.25}, {"member": "cell 2, site 108 (Zn4)", "r²SCAN": 0.13, "HSE06": -0.16, "DD-PBE0": -0.63, "HISS": -0.59, "HSE06, relaxed": -0.17}, {"member": "cell 3, site 84 (Ga2Zn)", "r²SCAN": 0.51, "HSE06": 0.37, "DD-PBE0": -0.07, "HISS": 0.07, "HSE06, relaxed": 0.36}, {"member": "cell 4, site 130 (GaZn3)", "r²SCAN": 0.53, "HSE06": 0.27, "DD-PBE0": -0.17, "HISS": -0.07, "HSE06, relaxed": 0.24}, {"member": "cell 5, site 117 (Zn4)", "r²SCAN": 0.29, "HSE06": 0.06, "DD-PBE0": -0.39, "HISS": -0.24, "HSE06, relaxed": 0.05}, {"member": "cell 6, site 100 (GaZn3)", "r²SCAN": 0.33, "HSE06": 0.12, "DD-PBE0": -0.35, "HISS": -0.35, "HSE06, relaxed": 0.11}, {"member": "cell 7, site 147 (Zn4)", "r²SCAN": -0.29, "HSE06": -0.55, "DD-PBE0": -1.01, "HISS": -0.97, "HSE06, relaxed": -0.57}], "agreement": {"margin": 0.05, "all methods": {"on_each_member's_sign": {"agree": 1, "disagree": 5, "too_close_to_tell": 1}, "on_each_pair's_order": {"agree": 18, "disagree": 1, "too_close_to_tell": 2}}, "HSE06 against r²SCAN": {"on_each_member's_sign": {"agree": 5, "disagree": 1, "too_close_to_tell": 1}, "on_each_pair's_order": {"agree": 19, "disagree": 0, "too_close_to_tell": 2}, "mean_difference": -0.231, "mean_absolute_difference_as_percent_of_the_mean_size": 77.9, "mean_absolute_difference_in_changes_between_members_as_percent_of_their_mean_size": 15.8}, "DD-PBE0 against r²SCAN": {"on_each_member's_sign": {"agree": 1, "disagree": 5, "too_close_to_tell": 1}, "on_each_pair's_order": {"agree": 19, "disagree": 0, "too_close_to_tell": 2}, "mean_difference": -0.687, "mean_absolute_difference_as_percent_of_the_mean_size": 231.2, "mean_absolute_difference_in_changes_between_members_as_percent_of_their_mean_size": 17.4}, "HISS against r²SCAN": {"on_each_member's_sign": {"agree": 2, "disagree": 4, "too_close_to_tell": 1}, "on_each_pair's_order": {"agree": 18, "disagree": 0, "too_close_to_tell": 3}, "mean_difference": -0.607, "mean_absolute_difference_as_percent_of_the_mean_size": 204.3, "mean_absolute_difference_in_changes_between_members_as_percent_of_their_mean_size": 33.2}, "HSE06, relaxed against r²SCAN": {"on_each_member's_sign": {"agree": 4, "disagree": 1, "too_close_to_tell": 2}, "on_each_pair's_order": {"agree": 19, "disagree": 0, "too_close_to_tell": 2}, "mean_difference": -0.247, "mean_absolute_difference_as_percent_of_the_mean_size": 83.2, "mean_absolute_difference_in_changes_between_members_as_percent_of_their_mean_size": 17.1}}}, {"quantity": "the level (+2/0) from the conduction edge once each charge has made the most downhill of its lowest few hops, if any, in eV"}, {"quantity": "the formation energy at charge +2, in eV"}, {"quantity": "the formation energy at charge 0, in eV"}, {"quantity": "the energy of filling the same site's vacancy from H₂, from charge 0 to 0, for each H and with electrons at the conduction edge, in eV"}, {"quantity": "the energy of filling the same site's vacancy from H₂, from charge +2 to 0, for each H and with electrons at the conduction edge, in eV"}, {"quantity": "the barrier of the lowest hop found at charge 0 (H moves among the metals), in eV"}, {"quantity": "the barrier of the lowest hop found at charge 0 (from two H on metals to one H on metal and a hydroxyl), in eV"}, {"quantity": "the barrier of the lowest hop found at charge 0 (from two H on metals to H₂), in eV"}]}